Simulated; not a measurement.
{"formula": "Ca2GaNbO6", "space_group": "C2/m", "property": "Bader charges", "method": {"name": "r²SCAN, with Bader's analysis of the density", "program": "our DFT code", "known_error": "In our tests on over 100 crystals, our DFT code's and VASP's mean charges of an element differed by 0.01 e in the median, and by about 0.3 e at most, in perchlorates, where our DFT code's match a calculation with all the electrons."}, "notes": ["A Bader charge is not an oxidation state: in a salt it's usually smaller, and in an alloy it also counts how the atoms share the space.", "Our own script averages the atoms' charges, and gives any maximum of the density on a bond between two like atoms of a non-metal or metalloid to those atoms.", "The remaining notes are on the crystal's structure and ground state.", "In a wide-gap oxide of Ti, V, Nb, Ta, Mo or W, the gap in r²SCAN is typically 0 to 15% below the measured edge of absorption, by our tests."], "structure": {"cell": {"a": 9.423, "b": 5.478, "c": 5.475, "beta": 125.27}, "sites": [["Ca", "4i", 0.2511, 0, 0.7659], ["Ga", "2a", 0, 0, 0], ["Nb", "2d", 0, 0.5, 0.5], ["O", "4i", 0.2507, 0, 0.3411], ["O", "8j", 0.0492, 0.2491, 0.7998]], "relaxed_in": "r²SCAN", "starting_structure": "a calculated one from the Alexandria database"}, "values": {"mean_charges_e": {"Ca": 1.61, "Ga": 2.04, "Nb": 2.85, "O": -1.35}, "mean_basin_volumes_Å3": {"Ca": 11.7, "Ga": 6.8, "Nb": 8.7, "O": 12.8}}, "ground_state": {"method": "r²SCAN", "program": "our DFT code", "energy_above_hull_meV_per_atom": 18, "magnetic_order": "none"}, "run_times": {"this_property": ["Our DFT code, r²SCAN single point with Bader charges (10 atoms, 7×7×7 k-mesh): 21 s on 4 vCPUs (AMD EPYC)."]}}